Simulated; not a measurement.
{"formula": "Mg3Pt12Al", "space_group": "P4/mmm", "property": "Bader charges", "method": {"name": "r²SCAN, with Bader's analysis of the density", "program": "our DFT code", "known_error": "In our tests on over 100 crystals, our DFT code's and VASP's mean charges of an element differed by 0.01 e in the median, and by about 0.3 e at most, in perchlorates, where our DFT code's match a calculation with all the electrons."}, "notes": ["Sites are numbered by element in the order of the structure's list, and are given only where an element's atoms differ by 0.05 e or more.", "A Bader charge is not an oxidation state: in a salt it's usually smaller, and in an alloy it also counts how the atoms share the space.", "Our own script averages the atoms' charges, and gives any maximum of the density on a bond between two like atoms of a non-metal or metalloid to those atoms.", "Electrons between the atoms, as in an electride, count as an atom's unless the density has a maximum there.", "The values leave out spin–orbit coupling."], "values": {"mean_charges_e": {"Mg": 1.66, "Pt": -0.6, "Al": 2.18}, "charges_of_unlike_sites_e": {"Pt1": -0.56, "Pt2": -0.65, "Pt3": -0.57, "Pt4": -0.55, "Pt5": -0.65}, "mean_basin_volumes_Å3": {"Mg": 4.9, "Pt": 18.4, "Al": 5.1}}, "structure": {"cell": {"a": 3.919, "c": 15.668}, "sites": [["Mg", "1a", 0, 0, 0], ["Mg", "2g", 0, 0, 0.2515], ["Pt", "1c", 0.5, 0.5, 0], ["Pt", "1d", 0.5, 0.5, 0.5], ["Pt", "2h", 0.5, 0.5, 0.2518], ["Pt", "4i", 0, 0.5, 0.1257], ["Pt", "4i", 0, 0.5, 0.3783], ["Al", "1b", 0, 0, 0.5]], "relaxed_in": "r²SCAN", "starting_structure": "a calculated one from the Alexandria database"}, "ground_state": {"method": "r²SCAN", "program": "our DFT code", "energy_above_hull_meV_per_atom": 4, "magnetic_order": "none"}, "run_times": {"this_property": ["Our DFT code, r²SCAN single point with Bader charges (16 atoms, 864 k-points): 20 s on 16 vCPUs (AMD EPYC)."]}}